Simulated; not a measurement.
{"formula": "Nb", "space_group": "Im-3m", "property": "the elastic constants, and the bulk, shear and Young's moduli", "method": {"name": "small strains, starting from the crystal as relaxed in rVV10", "program": "VASP 6.6.1", "run_in": "rVV10", "as_run": ["VASP strained the relaxed crystal, in rVV10."], "in_general": "The cell is strained slightly along each independent direction, its atoms are relaxed, and the elastic constants are read from the stresses, in the ground state's own method and magnetic order. The moduli are Hill's means for a dense polycrystal at 0 K. They say how a perfect crystal gives at first, and nothing of when it yields or breaks. Our DFT code, VASP or ABINIT gives the forces and stresses, and our own scripts fit the constants to them. Outside our DFT code they also relax the atoms, and they correct VASP's stress for its cutoff."}, "notes": ["VASP strained the relaxed crystal, in rVV10."], "structure": {"cell": {"a": 3.337}, "sites": [["Nb", "2a", 0, 0, 0]], "relaxed_in": "rVV10", "starting_structure": "a measured one from the Crystallography Open Database"}, "values": {"bulk_modulus_in_GPa": 171, "shear_modulus_in_GPa": 35, "Young's_modulus_in_GPa": 98}, "notes_on_the_results": {"notes": ["Elastic constants in GPa (atoms relaxed under strains of about 2%): C₁₁ = 241, C₁₂ = 135, C₄₄ = 26.1.", "A polycrystal, by Hill's mean: bulk modulus 171 GPa, shear modulus 34.8 GPa, Young's modulus 97.7 GPa, Poisson's ratio 0.40."]}, "run_times": {"this_calculation": ["The learned potential PET-OMat, finite-difference Hessian to precondition DFT's relaxation, 2 runs (1 atom): 1 s each on 4 vCPUs (AMD EPYC).", "VASP, rVV10 relaxation in a fixed cell for the elastic constants, 2 runs (1 atom, 28×28×28 k-mesh, 1 step): 65 to 96 s each on 16 vCPUs (Intel Xeon).", "Together these used 43 vCPU-minutes."]}}